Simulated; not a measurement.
{"formula": "ZnAl2O4", "space_group": "Fd-3m", "property": "relaxed structure and ground state", "method": {"name": "r²SCAN", "program": "dft", "in_general": "The crystal is relaxed with density functional theory in a plane-wave PAW code, using r²SCAN, a meta-GGA functional, with spin. DFT starts from a learned potential's guess (PET-MAD or PET-OMat) where that lies near the starting structure, and from the starting structure too where the guess goes far. A few collinear magnetic orders are tried wherever a moment survives, and the relaxation keeps the starting symmetry unless such an order lowers it. All this is at 0 K, for perfectly ordered crystals, without zero-point energy, spin–orbit coupling, a Hubbard U or long-range dispersion forces."}, "structure": {"origin_choice": 2, "cell": {"a": 8.079}, "sites": [["Zn", "8a", 0.125, 0.125, 0.125], ["Al", "16d", 0.5, 0.5, 0.5], ["O", "32e", 0.2641, 0.2641, 0.2641]], "relaxed_in": "r²SCAN", "starting_structure": "a measured one from the Crystallography Open Database", "before_relaxation": {"space_group": "Fd-3m", "origin_choice": 2, "cell": {"a": 8.085}, "sites": [["Zn", "8a", 0.125, 0.125, 0.125], ["Al", "16d", 0.5, 0.5, 0.5], ["O", "32e", 0.2644, 0.2644, 0.2644]]}}, "values": {"volume_Å3_per_atom": 9.42, "density_g_per_cm3": 4.62, "formation_energy_eV_per_atom": -2.897, "cohesive_energy_eV_per_atom": 5.76, "band_gap_eV": 4.77, "least_direct_gap_eV": 4.77, "magnetic_order": "none"}, "measured": ["Measured at an unlisted temperature: a = 8.085 Å (Popovic et al., American Mineralogist, 2009; COD 9013642). The relaxed volume is 0.2% smaller. In the measured cell, the relaxed fractional coordinates put every atom within 0.01 Å of its measured place."], "notes_on_the_results": {"notes": ["Relaxed ZnAl₂O₄: space group Fd-3m, 14 atoms in the primitive cell, 9.42 Å³ per atom, 4.62 g/cm³", "Neighbours: Zn has 4 O at 1.95 Å [ZnO₄ tetrahedron]. Al has 6 O at 1.91 Å [AlO₆ octahedron, angles 83 to 97°]. O has 3 Al at 1.91 Å and 1 Zn at 1.95 Å. The shortest Al–Al distance is 2.86 Å, Zn–Al 3.35 Å and Zn–Zn 3.50 Å.", "Formation energy: −2.897 eV per atom, from hcp Zn (space group P6_3/mmc), fcc Al (space group Fm-3m) and O₂ molecules.", "Magnetism: no moments survive from a start with parallel spins.", "Band gap (r²SCAN): 4.77 eV, direct, at Γ."]}, "run_times": {"this_calculation": ["r²SCAN single point, 2 runs (14 atoms): 9 s (7×7×7 k-mesh) and 14 s (4×4×4 k-mesh, spin-polarised) on 4 vCPUs (Intel Xeon).", "r²SCAN relaxation (14 atoms, 4×4×4 k-mesh, 4 steps): 17 s on 4 vCPUs (Intel Xeon).", "r²SCAN single point with band energies, 2 runs (14 atoms, 4×4×4 k-mesh): 7 s (bands at 2 k-points) and 9 s (bands at 32 k-points) on 4 vCPUs (Intel Xeon).", "Together these used 3.7 vCPU-minutes."]}}